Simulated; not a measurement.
{"formula": "MoS2", "space_group": "P6_3/mmc", "property": "band gap under pressure", "method": {"name": "r²SCAN+rVV10, from cells of slightly less and more volume with the shape and atoms relaxed, at 0 K", "program": "dft", "known_error": "In our tests of r²SCAN on nine mostly stiff crystals without moments, the gap's dE/d ln V was on average 1.0 eV from the measured one and its dE/dP 7 meV per GPa, though a soft crystal's error per GPa can be many times that."}, "notes": ["Its molecules, chains or layers are only weakly bound to one another, so the modulus, and any slope per GPa, is rough.", "The remaining notes are on the crystal's structure and ground state.", "A crystal with this formula and space group has been made, but this one began from another, predicted structure, and needn't have the same arrangement of atoms.", "The gap in r²SCAN+rVV10 is typically 20 to 30% too narrow, by our tests."], "caution": "Some of these results are doubtful; see the notes after them.", "values": {"gap_slope_with_pressure_meV_per_GPa": -40.0, "gap_slope_with_log_volume_eV": 1.22, "least_direct_gap_slope_with_log_volume_eV": -0.96, "hydrostatic_bulk_modulus_GPa": 30.5}, "measured": ["Measured: bulk modulus 53.4 GPa.", "Measured: bulk modulus 53.4 GPa (powder, energy-dispersive synchrotron XRD in a diamond anvil cell).", "Measured on MoS2 (phase not stated): pressure slope of the gap 30 meV/GPa (monolayer, 298 K, CVD-grown, on substrate, direct, photoluminescence).", "Measured on MoS2 (phase not stated): pressure slope of the gap 23.8 meV/GPa (monolayer, 298 K, photoluminescence peak shift, free-standing, direct)."], "structure": {"cell": {"a": 3.171, "c": 13.567}, "sites": [["Mo", "2c", "1/3", "2/3", 0.25], ["S", "4e", 0, 0, 0.1353]], "relaxed_in": "r²SCAN+rVV10", "starting_structure": "a calculated one from the Alexandria database"}, "ground_state": {"method": "r²SCAN+rVV10", "program": "dft", "energy_above_hull_meV_per_atom": 24, "band_gap_eV": 1.33, "magnetic_order": "none"}, "notes_on_the_results": {"notes": ["With 2% less and more volume (steps of 0.02 in ln V), and the shape and atoms relaxed, the pressure changes by +0.71 and −0.51 GPa, which is a bulk modulus of 30.5 GPa. Each 1% of volume changes a by 0.09% and c by 0.82%.", "The r²SCAN+rVV10 gap changes by −29 meV when squeezed and by +19 meV when stretched, so dE/d ln V is 1.22 eV and dE/dP is −40.0 meV per GPa. The two sides differ, so that slope is rough.", "The least direct gap changes by +19 meV when squeezed and by −20 meV when stretched, so its dE/d ln V is −0.96 eV and its dE/dP is 31.7 meV per GPa.", "A small strain leads to a lower energy, so the structure may be unstable, and these results are for it with its symmetry kept.", "A slope of under 1 eV in the volume is within the method's error, so even its sign is unsure.", "The remaining notes are on the crystal's structure and ground state.", "The crystal lies 24 meV per atom above another structure of this formula, a measured one (COD 1531960) in space group P6_3/mmc too but with its atoms arranged differently."]}, "run_times": {"this_property": ["r²SCAN+rVV10 relaxation in a fixed cell, 5 runs (6 atoms, 432 k-points): from 6 s (1 step) to 11 s (3 steps) on 4 vCPUs, summing to 41 s.", "r²SCAN+rVV10 single point with band energies, 3 runs (6 atoms, 98 k-points, bands at 46 k-points): 6 to 8 s each on 4 vCPUs, summing to 22 s.", "Together these used 4.2 vCPU-minutes."]}}